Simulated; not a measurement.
{"formula": "K2Mn(SeO4)2·2H2O", "space_group": "P-1", "property": "dielectric response", "method": {"name": "r²SCAN+U (U = 1.7 eV on Mn) finite displacements for the vibrations and the Born charges, by forces and Berry phases, and HSE06 perturbation theory for the electronic permittivity, at 0 K, in its magnetic order", "program": "dft", "known_error": "In our tests of this method on magnetic insulators in which HSE06 gave a value, most of them with a U, the electronic permittivity was typically 5% from the measured one (12 crystals, whose mean errors reached 10%), and the static one typically 7% (15, many measured at room temperature, whose mean errors reached 21%), but no tested crystal was molecular or hydrogen-bonded."}, "notes": ["Perturbation theory here doesn't take r²SCAN with spin, so the electronic permittivity is HSE06's, on the same structure.", "Harmonic stretches of bonds to H lie several per cent above the real ones.", "Any group that turns in the real crystal, and would add to the static permittivity, is held here in one orientation.", "The indices and the reflectance, at normal incidence, hold well below the gap and above the vibrations, and the polarisability is by Clausius and Mossotti's relation. A single permittivity is a mean over directions, and the single index and the reflectance follow from the mean electronic permittivity. The principal indices are listed lowest first, and the birefringence is their spread.", "Tensors have x along a and y in the plane of a and b, and a Born tensor is that of the atom at its site's listed position, with a row for each direction of the field. An element's sites are numbered in the structure's order.", "The listed frequencies are harmonic, at Γ and transverse, with each degenerate set given once. Stability away from Γ wasn't calculated.", "The remaining notes are on the crystal's structure and ground state.", "In our tests on oxides of divalent Mn or Ni, the gap in r²SCAN with a U was mostly too narrow, by up to 1.8 eV.", "r²SCAN+U can choose the wrong magnetic order, or give one to a crystal that really has none."], "structure": {"cell": {"a": 5.669, "b": 6.516, "c": 7.494, "alpha": 109.82, "beta": 97.27, "gamma": 105.22}, "sites": [["K", "2i", 0.2762, 0.6802, 0.2688], ["Mn", "1a", 0, 0, 0], ["H", "2i", 0.1324, -0.0163, 0.6801], ["H", "2i", 0.1478, 0.1546, 0.3976], ["Se", "2i", 0.3653, 0.6915, 0.7723], ["O", "2i", 0.0331, 1.0085, 0.2988], ["O", "2i", 0.1577, 0.7186, 0.9094], ["O", "2i", 0.269, 0.4273, 0.6091], ["O", "2i", 0.3967, 0.881, 0.6697], ["O", "2i", 0.3627, 0.2635, 0.0847]], "relaxed_in": "r²SCAN+U (U = 1.7 eV on Mn)", "starting_structure": "a measured one from the Crystallography Open Database"}, "values": {"static_permittivity": 6.28, "electronic_permittivity": 2.48, "ionic_permittivity": 3.8, "refractive_index": 1.57, "principal_refractive_indices": [1.521, 1.593, 1.608], "birefringence": 0.087, "reflectance_below_the_gap": 0.05, "electronic_polarisability_Å3_per_formula_unit": 19.2, "static_permittivity_tensor": [[7.18, -0.21, -0.23], [-0.21, 5.74, -0.55], [-0.23, -0.55, 5.93]], "electronic_permittivity_tensor": [[2.58, -0.02, 0.01], [-0.02, 2.4, 0.11], [0.01, 0.11, 2.46]], "born_charges_e": [{"site": "K", "mean": 1.22, "tensor": [[1.15, -0.02, -0.03], [-0.02, 1.32, -0.08], [-0.01, -0.11, 1.18]]}, {"site": "Mn", "mean": 2.41, "tensor": [[3.01, 0.04, -0.08], [0.03, 1.84, 0.29], [0, 0.54, 2.38]]}, {"site": "H1", "mean": 0.61, "tensor": [[0.99, -0.16, 0.04], [-0.3, 0.48, -0.04], [0.08, -0.05, 0.35]]}, {"site": "H2", "mean": 0.6, "tensor": [[0.41, 0.07, 0.05], [0.09, 0.6, 0.3], [0.09, 0.37, 0.79]]}, {"site": "Se", "mean": 3.16, "tensor": [[3.4, -0.14, 0.04], [-0.03, 2.87, 0.34], [-0.06, 0.08, 3.2]]}, {"site": "O1", "mean": -1.12, "tensor": [[-1.2, 0.01, -0.02], [0.1, -0.94, 0.01], [-0.14, -0.03, -1.24]]}, {"site": "O2", "mean": -1.47, "tensor": [[-1.99, 0.07, 0.59], [0.04, -1.08, -0.08], [0.53, -0.05, -1.35]]}, {"site": "O3", "mean": -1.39, "tensor": [[-1.04, 0.06, 0.01], [0.06, -1.49, -0.68], [0.04, -0.65, -1.62]]}, {"site": "O4", "mean": -1.36, "tensor": [[-1.24, 0.21, -0.04], [0.14, -1.64, 0.28], [-0.01, 0.3, -1.19]]}, {"site": "O5", "mean": -1.44, "tensor": [[-1.99, -0.1, -0.61], [-0.09, -1.04, -0.18], [-0.54, -0.15, -1.3]]}], "infrared_active_frequencies_cm-1": [84, 93, 105, 120, 143, 155, 165, 193, 200, 215, 238, 330, 343, 373, 381, 392, 429, 490, 737, 794, 819, 835, 860, 902, 1655, 3413, 3554], "permittivity_that_each_adds": [0.66, 0.39, 0.13, 0.03, 0.25, 0.31, 0.46, 0.12, 0.17, 0.21, 0.07, 0.06, 0.01, 0.05, 0.15, 0.13, 0.13, 0.03, 0.06, 0.15, 0.04, 0.05, 0.04, 0.06, 0.01, 0.01, 0.01], "other_optical_frequencies_cm-1": [49, 60, 90, 111, 122, 136, 141, 161, 183, 204, 230, 312, 319, 354, 397, 411, 429, 492, 710, 809, 830, 862, 872, 911, 1652, 3413, 3553], "highest_polar_longitudinal_frequency_cm-1": 3579}, "ground_state": {"method": "r²SCAN+U", "program": "dft", "energy_above_hull_meV_per_atom": 0, "magnetic_order": "antiferromagnetic"}, "notes_on_the_results": {"notes": ["Of the 3.80 that the ions add to the mean permittivity, 0.66 comes from the vibration at 84 cm⁻¹ (kinetic energy 54% O and 35% K), 0.46 from that at 165 cm⁻¹ (43% O, 28% Mn and 19% K) and 0.39 from that at 93 cm⁻¹ (45% O and 41% K). The polar vibrations' mean frequency, weighted by what each adds and taken over inverse squares, is 134 cm⁻¹.", "The lowest optical vibration's kinetic energy is 52% K and 40% O, and the highest one's 94% H.", "The structure's symmetry forbids piezoelectricity.", "For comparison, the crystal was relaxed again and calculated wholly in PBEsol, with a U of 3.9 eV on Mn. Its volume there is 1.1% larger. Its gap on the k-mesh is then 2.71 eV. That gives a mean electronic permittivity of 2.70 and a static one of 6.75, with the lowest vibration at 48 cm⁻¹. That relaxation, and any run in PBEsol with phonons or Berry phases, count in this record's times, but not in its values."]}, "run_times": {"this_property": ["r²SCAN+U finite-difference Γ-point phonons with their ground state (38 atoms, 24 k-points, spin-polarised): 29 min on 16 vCPUs (AMD EPYC).", "r²SCAN+U single point with Berry-phase polarisation, 58 runs (38 atoms, 36 k-points, spin-polarised): 20 to 50 s each on 16 vCPUs (AMD EPYC), summing to 32 min.", "HSE06 single point (38 atoms, 6 k-points, spin-polarised): 35 s on 16 vCPUs (AMD EPYC).", "HSE06 DFPT permittivity and Born charges with their ground state (38 atoms, 6 k-points, further k-points of its own for the field's response, spin-polarised): 5.0 min on 32 vCPUs (AMD EPYC).", "PBEsol+U single point, 2 runs (38 atoms, spin-polarised): 10 s (24 k-points) and 27 s (96 k-points) on 16 vCPUs (AMD EPYC).", "PBEsol+U relaxation (38 atoms, 24 k-points, spin-polarised, 9 steps): 28 s on 16 vCPUs (AMD EPYC).", "PBEsol+U single point with band energies, 2 runs (38 atoms, 96 k-points, spin-polarised): 33 s (bands at 22 k-points) and 60 s (bands at 91 k-points) on 16 vCPUs (AMD EPYC).", "PBEsol+U DFPT Γ-point phonons, permittivity and Born charges with their ground state (38 atoms, 36 k-points, further k-points of its own for the field's response, spin-polarised): 4.2 min on 16 vCPUs (AMD EPYC).", "Together these used 21 vCPU-hours."]}}